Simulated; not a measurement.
{"formula": "Ba6Sn2Ge", "space_group": "P-62m", "property": "optical response and colour of a metal", "method": {"name": "r²SCAN", "program": "dft", "known_error": "In our tests on 21 metals, its reflectance near 633 nm missed the measured one by 4 percentage points in the median, but by 19 to 28 in copper, TiN and AuAl₂, and in an earlier test by 38 in VN."}, "notes": ["The spectrum is that of independent particles, without local fields or spin–orbit coupling. The free electrons' damping isn't calculated, but taken as 0.1 eV. The transitions between bands are smeared by 0.1 eV, and their lifetimes, which would smooth peaks and dips, are left out.", "A reflectance is a flat surface's at normal incidence, and the colour is that of its mirror reflection in daylight. They and ε are means over polarisations. The film is free-standing and has that mean ε, and the sunlight is AM1.5G. The sphere is far smaller than the wavelength, and a value for a range is a mean over photon energy. The dip is the lowest clear local minimum from 390 to 750 nm, and its place is only rough."], "caution": "Some of these results are doubtful; see the notes after them.", "structure": {"cell": {"a": 9.129, "c": 5.279}, "sites": [["Ba", "3f", 0.251, 0, 0], ["Ba", "3g", 0.5904, 0, 0.5], ["Sn", "2c", "1/3", "2/3", 0], ["Ge", "1b", 0, 0, 0.5]], "relaxed_in": "r²SCAN", "starting_structure": "a calculated one from the Alexandria database"}, "values": {"unscreened_plasma_energy_of_free_electrons_eV": null, "polarisation_of_plasmon_and_onset": "none, as they are those of the mean ε", "lowest_plasmon_eV": null, "interband_onset_eV": null, "reflectance_percent": {"450 nm": 44, "550 nm": 43, "633 nm": 45, "650 nm": 47}, "permittivity_at_633_nm": {"ε1": 2.8, "ε2": 15}, "dip_in_reflectance": {"wavelength_nm": 560, "reflectance_percent": 43}, "interband_ε2": {"0.5 eV": 6.2, "0.75 eV": 4.4, "1 eV": 11, "1.25 eV": 18, "1.5 eV": 21, "2 eV": 14, "3 eV": 11, "5 eV": 4.1}, "colour_CIELAB": {"L*": 72, "a*": 1, "b*": -1, "C*": 1}, "sunlight_absorbed_by_an_opaque_piece_percent": 54, "daylight_through_a_10_nm_film_percent": 32, "width_of_hyperbolic_range_eV": 0.0, "absorption_of_a_small_sphere_in_water_um2_per_um3": {"400 to 700 nm": 17, "700 to 1350 nm": 3.8}, "mean_interband_ε2_from_800_to_2500_nm": 12}, "ground_state": {"method": "r²SCAN", "program": "dft", "energy_above_hull_meV_per_atom": 35, "magnetic_order": "none"}, "notes_on_the_results": {"notes": ["In this method it is a semimetal, whose few free carriers depend on how the Fermi level is smeared. Their plasma energy comes out about 0.5 eV (0.3 across c and 0.6 along c), which is too rough to count as a value, and the plasmon gets none either.", "Up to 8 eV, the mean ε₂ of the transitions between bands has a local peak of 21 at 1.6 eV. It is already over 1 at 0.3 eV, the lowest energy that is looked at, so no onset is given.", "At 633 nm, by axis, ε is 1.7 + 16i across c and 5.1 + 11i along c. Depending on the polarisation, it reflects 49% across c and 39% along c, a contrast of 10 points.", "The absorption of a small sphere of it in water has no strong, clear peak between 0.5 and 5 eV, but rises to 113 μm² per μm³ by 5 eV. The sphere's plasmon needs ε₁ near −3.5 and a small ε₂.", "From 3.27 eV to 4.05 eV, ε₁ is negative for one polarisation and positive for another, and that is the widest of several such stretches. But to count as hyperbolic it has to be larger in size than ε₂ in both, and no such range is 0.05 eV wide. Within that stretch it comes nearest at 3.84 eV, where ε is −1.4 + 6.3i across c and 2.1 + 9.2i along c.", "The remaining notes are on the crystal's structure and ground state.", "The ground state's bands, in r²SCAN, touch or overlap only slightly, and that functional can close a real gap."]}, "run_times": {"this_property": ["r²SCAN single point with independent-particle optics (9 atoms, 112 k-points, 180 bands, k·p interpolation between the k-points): 1.7 min on 4 vCPUs (AMD EPYC)."]}}